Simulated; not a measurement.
{"formula": "Ba3Ca2Sb4", "space_group": "C2/m", "property": "Mössbauer parameters", "of": {"nucleus": "121Sb"}, "method": {"name": "r²SCAN+rVV10", "program": "dft", "known_error": "These runs use's own PAW data, which differ from the ground state's."}, "notes": ["The parameters are for atoms at rest. Velocities are for the γ ray of 37.13 keV. The coupling is eQVzz, for the ground level's tabulated quadrupole moment Q of −543 mb (Stone, IAEA, INDC(NDS)-0833, 2021). A site's number counts its element's sites in the structure's order.", "Spin–orbit coupling is left out, which can move the gradients at and beside Sb. In our tests it moved some heavy elements' by next to nothing, and Bi's in Bi₂Se₃ by over half."], "caution": "The crystal's structure or ground state is in some doubt; see the notes after the results.", "values": {"sites": {"Sb1": {"isomer_shift_mm_per_s": 1.29, "quadrupole_coupling_mm_per_s": -3.95, "Vzz_1e21_V_per_m2": 9.01, "asymmetry": 0.15, "Vzz_axis": "at 62° to its shortest bond (to Ca)"}, "Sb2": {"isomer_shift_mm_per_s": 0.64, "quadrupole_coupling_mm_per_s": -19.78, "Vzz_1e21_V_per_m2": 45.1, "asymmetry": 0.01, "Vzz_axis": "along c (towards a neighbouring Sb)"}}, "mean_isomer_shift_mm_per_s": 0.96}, "structure": {"cell": {"a": 18.138, "b": 5.242, "c": 7.673, "beta": 109.14}, "sites": [["Ba", "2a", 0, 0, 0], ["Ba", "4i", 0.1378, 0, 0.5683], ["Ca", "4i", 0.3298, 0, -0.0023], ["Sb", "4i", 0.2133, 0, 0.2121], ["Sb", "4i", 0.4982, 0, 0.3127]], "relaxed_in": "r²SCAN+rVV10", "starting_structure": "a calculated one from the Alexandria database"}, "ground_state": {"method": "r²SCAN+rVV10", "program": "dft", "energy_above_hull_meV_per_atom": 69, "magnetic_order": "none"}, "notes_on_the_results": {"notes": ["By Löwdin's projections in the DFT code, Sb1's valence shell holds 1.55 s and 4.16 p electrons, of which the p orbital along the axis of Vzz holds 1.35 electrons, and the two across it 1.40 each on average; Sb2's valence shell holds 1.58 s and 3.83 p electrons, of which the p orbital along the axis of Vzz holds 0.94 electrons, and the two across it 1.45 each on average. These counts move charge from anions to cations, so they compare only between sites with like neighbours, and to about 0.03 electron. In our tests such counts followed large changes of a gradient, but not always those of about 10%. In a few test crystals an s electron was worth about −19 mm/s of shift, and a p electron +1.", "The isomer shift is against InSb, from the density at the nucleus by a straight line that is fitted to the measured shifts of 16 sites. How well it ranks similar crystals hasn't been tested.", "The remaining notes are on the crystal's structure and ground state.", "The ground state's bands, in r²SCAN+rVV10, touch or overlap only slightly, and that functional can close a real gap."]}, "run_times": {"this_property": ["r²SCAN+rVV10 single point with electric field gradients (9 atoms, 1,296 k-points): 1.9 min on 16 vCPUs (Intel Xeon).", "r²SCAN+rVV10 single point with electric field gradients on a coarser k-mesh as a check (9 atoms, 576 k-points): 2.1 min on 4 vCPUs (Intel Xeon).", "r²SCAN+rVV10 single point (9 atoms, 135 k-points): 10 s on 16 vCPUs (AMD EPYC).", "Together these used 42 vCPU-minutes."]}}